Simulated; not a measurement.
{"series": "Wet etching of SiH₂(NH₂)–NHSiH₃, with 3 further water molecules", "what_changes": "the etchant", "about": "These values are gathered from the members' own records, and the series may have further members that aren't given here. A pair of members is compared in the methods that have both. The methods disagree on it if two put it in opposite orders, each by more than any stated margin, and it's otherwise too close to tell if one is within that margin. Signs are counted likewise. A percentage is null where the mean size is within the margin. Agreement between methods doesn't show that they're right.", "quantities": [{"quantity": "the free-energy barrier at 25 °C, in kJ/mol, as the largest rise from the separate reactants, their complex or an intermediate", "methods_and_checks": ["Each cluster is a free molecule, whose name gives the bond that breaks after a dash, or as atoms 1 and 2 of its SMILES, and one step's rate isn't a film's etch rate. The functionals' values are def2-TZVPD single points by PySCF 2.15.1, in SMD water unless another continuum is named, on B3LYP-D4's structures, which a learned potential proposed, and with B3LYP-D4's vibrations. Any CCSD(T) is Psi4 1.11's DLPNO, with MP2's correction to the basis limit and ωB97M-V's solvation. The separate reactants are the cluster alone, and the etchant with its waters, each at 1 mol/L but for water, which is pure. Every method's barrier is along the path whose top is the lowest found by ωB97M-V, though it may start from a minimum beside that path, and every method's highest free energy is on that same path, which needn't be the lowest by the other methods. These calculations missed their check against measurements. ωB97M-V's barriers are 13 kJ/mol (17%) off on average for molecules in water, and order 49 of 53 clearly different pairs rightly, but its differences are about as far off as the measured ones are large. Against films' etch rates it's 27 kJ/mol (30%) off for Si, Ge and their compounds, and 44 (54%) too low for metals' oxides. It orders only 24 of 35 clear pairs of films rightly, and wrongly makes nitride faster than silica in dilute HF, and Ge slower than Si in H₂O₂.", {"for": ["OH⁻", "H₃O⁺ (hydrolysis)"], "about": "Water's own path also runs in such a bath, so a barrier above water's doesn't mean that this etchant slows the step."}, {"for": ["HF with H₃O⁺"], "about": "The etchant's parts start together, and the cost of bringing them together from a dilute bath is left out."}]}, {"quantity": "the path's highest free energy above the separate reactants at 25 °C, in kJ/mol", "methods_and_checks": ["Each cluster is a free molecule, whose name gives the bond that breaks after a dash, or as atoms 1 and 2 of its SMILES, and one step's rate isn't a film's etch rate. The functionals' values are def2-TZVPD single points by PySCF 2.15.1, in SMD water unless another continuum is named, on B3LYP-D4's structures, which a learned potential proposed, and with B3LYP-D4's vibrations. Any CCSD(T) is Psi4 1.11's DLPNO, with MP2's correction to the basis limit and ωB97M-V's solvation. The separate reactants are the cluster alone, and the etchant with its waters, each at 1 mol/L but for water, which is pure. Every method's barrier is along the path whose top is the lowest found by ωB97M-V, though it may start from a minimum beside that path, and every method's highest free energy is on that same path, which needn't be the lowest by the other methods. These calculations missed their check against measurements. ωB97M-V's barriers are 13 kJ/mol (17%) off on average for molecules in water, and order 49 of 53 clearly different pairs rightly, but its differences are about as far off as the measured ones are large. Against films' etch rates it's 27 kJ/mol (30%) off for Si, Ge and their compounds, and 44 (54%) too low for metals' oxides. It orders only 24 of 35 clear pairs of films rightly, and wrongly makes nitride faster than silica in dilute HF, and Ge slower than Si in H₂O₂.", {"for": ["OH⁻", "H₃O⁺ (hydrolysis)"], "about": "Water's own path also runs in such a bath, so a barrier above water's doesn't mean that this etchant slows the step."}, {"for": ["HF with H₃O⁺"], "about": "The etchant's parts start together, and the cost of bringing them together from a dilute bath is left out."}], "members": [{"member": "water", "ωB97M-V": 82.6, "PBE0-D3(BJ)": 74.3, "r²SCAN-D4": 69.5, "LC-ωPBE-D3(BJ)": 78.9, "CCSD(T)": 89.8, "ωB97M-V in C-PCM": 84.2}, {"member": "OH⁻", "ωB97M-V": 49.5, "PBE0-D3(BJ)": 50.1, "r²SCAN-D4": 44.0, "LC-ωPBE-D3(BJ)": 54.4, "CCSD(T)": 56.3, "ωB97M-V in C-PCM": 47.1}, {"member": "H₃O⁺ (hydrolysis)", "ωB97M-V": 2.2, "PBE0-D3(BJ)": 1.7, "r²SCAN-D4": 3.9, "LC-ωPBE-D3(BJ)": -0.3, "CCSD(T)": 5.9, "ωB97M-V in C-PCM": -1.1}, {"member": "HF", "ωB97M-V": 21.6, "PBE0-D3(BJ)": 19.0, "r²SCAN-D4": 14.6, "LC-ωPBE-D3(BJ)": 16.4, "CCSD(T)": 28.6, "ωB97M-V in C-PCM": 26.9}, {"member": "F⁻", "ωB97M-V": 68.7, "PBE0-D3(BJ)": 71.6, "r²SCAN-D4": 59.1, "LC-ωPBE-D3(BJ)": 76.6, "CCSD(T)": 75.7, "ωB97M-V in C-PCM": 66.2}, {"member": "HF₂⁻", "ωB97M-V": 46.0, "PBE0-D3(BJ)": 45.2, "r²SCAN-D4": 37.0, "LC-ωPBE-D3(BJ)": 46.9, "CCSD(T)": 55.5, "ωB97M-V in C-PCM": 55.4}, {"member": "HF with H₃O⁺", "ωB97M-V": -8.3, "PBE0-D3(BJ)": -6.8, "r²SCAN-D4": -0.1, "LC-ωPBE-D3(BJ)": -11.7, "CCSD(T)": -3.4, "ωB97M-V in C-PCM": -11.0}, {"member": "H₃PO₄", "ωB97M-V": 9.2, "PBE0-D3(BJ)": 5.2, "r²SCAN-D4": 4.0, "LC-ωPBE-D3(BJ)": 6.4, "ωB97M-V in C-PCM": 11.7}], "agreement": {"margin": 4.0, "all methods": {"on_each_member's_sign": {"agree": 5, "disagree": 0, "too_close_to_tell": 3}, "on_each_pair's_order": {"agree": 24, "disagree": 1, "too_close_to_tell": 3}}, "PBE0-D3(BJ) against ωB97M-V": {"on_each_member's_sign": {"agree": 7, "disagree": 0, "too_close_to_tell": 1}, "on_each_pair's_order": {"agree": 25, "disagree": 0, "too_close_to_tell": 3}, "mean_difference": -1.4, "mean_absolute_difference_as_percent_of_the_mean_size": 7.4, "mean_absolute_difference_in_changes_between_members_as_percent_of_their_mean_size": 10.4}, "r²SCAN-D4 against ωB97M-V": {"on_each_member's_sign": {"agree": 5, "disagree": 0, "too_close_to_tell": 3}, "on_each_pair's_order": {"agree": 25, "disagree": 0, "too_close_to_tell": 3}, "mean_difference": -4.94, "mean_absolute_difference_as_percent_of_the_mean_size": 20.6, "mean_absolute_difference_in_changes_between_members_as_percent_of_their_mean_size": 19.6}, "LC-ωPBE-D3(BJ) against ωB97M-V": {"on_each_member's_sign": {"agree": 7, "disagree": 0, "too_close_to_tell": 1}, "on_each_pair's_order": {"agree": 26, "disagree": 0, "too_close_to_tell": 2}, "mean_difference": -0.488, "mean_absolute_difference_as_percent_of_the_mean_size": 10.9, "mean_absolute_difference_in_changes_between_members_as_percent_of_their_mean_size": 13.3}, "ωB97M-V in C-PCM against ωB97M-V": {"on_each_member's_sign": {"agree": 7, "disagree": 0, "too_close_to_tell": 1}, "on_each_pair's_order": {"agree": 27, "disagree": 0, "too_close_to_tell": 1}, "mean_difference": 0.988, "mean_absolute_difference_as_percent_of_the_mean_size": 10.3, "mean_absolute_difference_in_changes_between_members_as_percent_of_their_mean_size": 13.3}, "CCSD(T) against ωB97M-V": {"on_each_member's_sign": {"agree": 5, "disagree": 0, "too_close_to_tell": 2}, "on_each_pair's_order": {"agree": 20, "disagree": 0, "too_close_to_tell": 1}, "mean_difference": 6.59, "mean_absolute_difference_as_percent_of_the_mean_size": 16.5, "mean_absolute_difference_in_changes_between_members_as_percent_of_their_mean_size": 5.1}}}, {"quantity": "the free energy of the whole reaction with the neutral reagent, between separate molecules with no explicit water at 25 °C, in kJ/mol", "methods_and_checks": ["Each cluster is a free molecule, whose name gives the bond that breaks after a dash, or as atoms 1 and 2 of its SMILES, and one step's rate isn't a film's etch rate. The functionals' values are def2-TZVPD single points by PySCF 2.15.1, in SMD water unless another continuum is named, on B3LYP-D4's structures, which a learned potential proposed, and with B3LYP-D4's vibrations. Any CCSD(T) is Psi4 1.11's DLPNO, with MP2's correction to the basis limit and ωB97M-V's solvation. The separate reactants are the cluster alone, and the etchant with its waters, each at 1 mol/L but for water, which is pure.", "Against eight measured equilibria, ωB97M-V's net reactions are 28 kJ/mol (109%) too favourable for the four in which HF replaces a borate's OH, and 6 (47%) off on average for the rest.", {"for": ["HF"], "about": "Against the NBS tables (Wagman et al., J. Phys. Chem. Ref. Data 11, Suppl. 2, 1982), ωB97M-V in SMD hydrates a lone HF 14 kJ/mol (43%) too weakly, and a water 4 kJ/mol (16%) too strongly, which by itself makes the side with HF too high."}], "members": [{"member": "water", "ωB97M-V": -39.9, "PBE0-D3(BJ)": -36.3, "r²SCAN-D4": -41.1, "LC-ωPBE-D3(BJ)": -36.1, "CCSD(T)": -37.4, "ωB97M-V in C-PCM": -43.4}, {"member": "HF", "ωB97M-V": -79.4, "PBE0-D3(BJ)": -74.0, "r²SCAN-D4": -81.6, "LC-ωPBE-D3(BJ)": -75.0, "CCSD(T)": -76.8, "ωB97M-V in C-PCM": -80.1}, {"member": "H₃PO₄", "note": "The form of N[SiH2]OP(=O)(O)O that is used has NH₃(Si) and O(P) in place of the named form's NH₂(Si) and OH(P), since none was found that is clearly lower by ωB97M-V.", "ωB97M-V": -42.9, "PBE0-D3(BJ)": -43.1, "r²SCAN-D4": -46.4, "LC-ωPBE-D3(BJ)": -44.6, "CCSD(T)": -43.2, "ωB97M-V in C-PCM": -36.0}], "agreement": {"margin": 4.0, "all methods": {"on_each_member's_sign": {"agree": 3, "disagree": 0}, "on_each_pair's_order": {"agree": 2, "disagree": 1}}, "PBE0-D3(BJ) against ωB97M-V": {"on_each_member's_sign": {"agree": 3, "disagree": 0}, "on_each_pair's_order": {"agree": 2, "disagree": 0, "too_close_to_tell": 1}, "mean_difference": 2.93, "mean_absolute_difference_as_percent_of_the_mean_size": 5.7, "mean_absolute_difference_in_changes_between_members_as_percent_of_their_mean_size": 14.2}, "r²SCAN-D4 against ωB97M-V": {"on_each_member's_sign": {"agree": 3, "disagree": 0}, "on_each_pair's_order": {"agree": 2, "disagree": 0, "too_close_to_tell": 1}, "mean_difference": -2.3, "mean_absolute_difference_as_percent_of_the_mean_size": 4.3, "mean_absolute_difference_in_changes_between_members_as_percent_of_their_mean_size": 5.8}, "LC-ωPBE-D3(BJ) against ωB97M-V": {"on_each_member's_sign": {"agree": 3, "disagree": 0}, "on_each_pair's_order": {"agree": 2, "disagree": 0, "too_close_to_tell": 1}, "mean_difference": 2.17, "mean_absolute_difference_as_percent_of_the_mean_size": 6.1, "mean_absolute_difference_in_changes_between_members_as_percent_of_their_mean_size": 15.4}, "CCSD(T) against ωB97M-V": {"on_each_member's_sign": {"agree": 3, "disagree": 0}, "on_each_pair's_order": {"agree": 2, "disagree": 0, "too_close_to_tell": 1}, "mean_difference": 1.6, "mean_absolute_difference_as_percent_of_the_mean_size": 3.3, "mean_absolute_difference_in_changes_between_members_as_percent_of_their_mean_size": 7.3}, "ωB97M-V in C-PCM against ωB97M-V": {"on_each_member's_sign": {"agree": 3, "disagree": 0}, "on_each_pair's_order": {"agree": 2, "disagree": 0, "too_close_to_tell": 1}, "mean_difference": 0.9, "mean_absolute_difference_as_percent_of_the_mean_size": 6.8, "mean_absolute_difference_in_changes_between_members_as_percent_of_their_mean_size": 26.3}}}]}